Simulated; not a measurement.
{"formula": "C12H16AuS8", "space_group": "P1", "property": "plasma frequency and Fermi velocity", "method": {"name": "r²SCAN+rVV10", "program": "The DFT code and BoltzTraP2 26.3.1", "known_error": "In our tests on 28 metals, its plasma frequencies missed the measured ones by 13% in the median and were mostly too high, most of all in the magnets Fe and FeSn, at 1.7 and 2.6 times the measured."}, "notes": ["BoltzTraP2 interpolated the bands from 694 irreducible k-points. The sums over the Fermi surface are at 300 K, without spin–orbit coupling. The plasma frequency is Drude's, unscreened. All electrons are taken to have one mean free path λ, which isn't calculated. Correlations that make electrons heavier are left out."], "values": {"plasma_frequency_eV": 1.14, "rms_fermi_velocity_1e5_m_per_s": 2.14, "resistivity_times_mean_free_path_1e-16_ohm_m2": 84.2, "lowest_plasma_frequency_eV": 0.61, "highest_plasma_frequency_eV": 1.55, "resistivity_times_mean_free_path_along_best_axis_1e-16_ohm_m2": 50.9, "resistivity_times_mean_free_path_along_worst_axis_1e-16_ohm_m2": 246}, "structure": {"cell": {"a": 6.847, "b": 7.673, "c": 9.256, "alpha": 71.81, "beta": 74.62, "gamma": 74.18}, "sites": [["Au", "1a", -0.0011, -0.001, -0.0007], ["C", "1a", 0.0761, 0.1768, 0.6335], ["C", "1a", 0.1697, 0.443, 0.1676], ["C", "1a", 0.2116, 0.3867, 0.3316], ["C", "1a", 0.2622, 0.1677, 0.6676], ["C", "1a", 0.4251, 0.2645, 0.3456], ["C", "1a", 0.4229, 0.5751, 0.7573], ["C", "1a", 0.5991, 0.3499, 0.2287], ["C", "1a", 0.6164, 0.6153, 0.6364], ["C", "1a", 0.7381, 0.823, 0.3293], ["C", "1a", 0.7345, 0.7218, 0.6852], ["C", "1a", 0.8007, 0.6147, 0.8397], ["C", "1a", 0.9161, 0.8311, 0.3662], ["H", "1a", 0.0076, 0.512, 0.1664], ["H", "1a", 0.1919, 0.5114, 0.3715], ["H", "1a", 0.2053, 0.3214, 0.1204], ["H", "1a", 0.2636, 0.5433, 0.0925], ["H", "1a", 0.3314, 0.7023, 0.7912], ["H", "1a", 0.3264, 0.5201, 0.7127], ["H", "1a", 0.4306, 0.1264, 0.3326], ["H", "1a", 0.4678, 0.4687, 0.8593], ["H", "1a", 0.5898, 0.3518, 0.1124], ["H", "1a", 0.5895, 0.4926, 0.2335], ["H", "1a", 0.6399, 0.86, 0.6924], ["H", "1a", 0.6666, 0.6223, 0.9342], ["H", "1a", 0.7499, 0.2647, 0.2504], ["H", "1a", 0.7168, 0.4844, 0.615], ["H", "1a", 0.9124, 0.6776, 0.8604], ["H", "1a", 0.8701, 0.4678, 0.842], ["S", "1a", 0.0109, 0.2597, 0.4515], ["S", "1a", 0.1216, 0.9111, 0.227], ["S", "1a", 0.3051, 0.0902, 0.8571], ["S", "1a", 0.482, 0.2301, 0.5358], ["S", "1a", 0.5229, 0.7474, 0.4579], ["S", "1a", 0.6977, 0.8971, 0.1393], ["S", "1a", 0.8706, 0.0986, 0.7734], ["S", "1a", 0.9757, 0.7597, 0.5499]], "relaxed_in": "r²SCAN+rVV10", "starting_structure": "a measured one from the Crystallography Open Database"}, "ground_state": {"method": "r²SCAN+rVV10", "program": "dft", "energy_above_hull_meV_per_atom": 115, "magnetic_order": "none"}, "notes_on_the_results": {"notes": ["The plasma frequency is 1.55 eV at 8° from the normal to the ab plane, 1.08 at 5° from a and 0.61 at 9° from the normal to the ac plane, with a root mean square of 1.14. On their own k-mesh, these sums have 0.13 states per eV and atom at the Fermi level.", "The resistivity times λ is 50.9 × 10⁻¹⁶ Ω m² at 10° from c, 84.0 at 7° from a and 246 at 6° from the normal to the ac plane, with a harmonic mean of 84.2.", "The remaining notes are on the crystal's structure and ground state.", "Its volume ends 6% smaller than in the measured structure from which it began. The calculation leaves out thermal and zero-point expansion.", "The ground state's Fermi level lies about 0.7 eV above a gap of about 0.7 eV, with 3 electrons between them for every 37 atoms, and about 0.4 eV below a gap of about 0.4 eV, with 1 hole between them for every 37 atoms."]}, "run_times": {"this_property": ["r²SCAN+rVV10 single point with band energies, 5 runs (37 atoms, 100 k-points): from 41 s (bands at 99 k-points) to 94 s (bands at 694 k-points) on 16 vCPUs (AMD EPYC), summing to 5.6 min.", "BoltzTraP2, band interpolation and Boltzmann transport, 3 runs (37 atoms, 2 bands): from 2 s (99 irreducible k-points) to 3 s (694 irreducible k-points) on 4 vCPUs (AMD EPYC), summing to 8 s.", "Together these used 90 vCPU-minutes."]}}